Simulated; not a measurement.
{"formula": "CeAsO3", "space_group": "P2_1/m", "property": "orbital make-up of the electronic states", "method": {"name": "r²SCAN+U (U = 1 eV on Ce), with Löwdin's projections of the states", "program": "dft", "known_error": "We haven't tested it with a U on an f shell, and without a U another choice of orbitals often changes a share by 10 to 60% of itself, and typically moves a centre by 0.1 eV, or by 0.3 for an early metal's d and 0.7 for a metal's p."}, "notes": ["The DFT code projects the states on free atoms' orbitals, made orthogonal by Löwdin's method, and our own script averages over energy, so counts and shares are approximate.", "A shell's centre is the mean energy of the middle 80% of its filled states, over all its element's atoms, and its marks are the means around their 10% and 90% points. Its count includes its share of the bonds, so a formally empty shell has one too.", "What a shell has below the lowest energy that is counted, as in the 2s bands of N, O and F, is left out, so its count can be short.", "Energies are from the valence-band top, and states are counted down to −12 eV, or −17 for As 4s. A shell may have gaps between its marks, so its centre is a mean and needn't be a level. Weight in a distant band can pull a mark far out, and the centre too.", "The U lowers the filled states of the shell that it acts on and raises the empty ones, so these figures depend on its size.", "The shares of the highest filled and the lowest empty state are means over any states that are degenerate with them. Those within 0.3 eV can differ, since a flatter band nearby can outweigh that state.", "The rest of the states lies in shells that aren't named, such as most elements' outer s, or in no orbital, as between the atoms. Most metals' empty p shells aren't projected on, so their neighbours' counts and shares take in part of that weight.", "The d shell of Ce is wide enough to take in part of the neighbours' states, so its weight in the filled states can be too high.", "These states are calculated without spin–orbit coupling, which would split Ce 4f.", "The remaining notes are on the crystal's structure and ground state.", "A real form can lie above another if it is made at high pressure or temperature. DFT can also misrank two forms, as r²SCAN puts rutile above anatase, and hcp Co above bcc.", "In our tests on UO₂, CeO₂ and CeF₃, the gap in r²SCAN+U was about 1 to 3 eV too narrow (against the measured gaps in Chen and Kaltsoyannis, J. Phys. Chem. C 126, 11426, 2022; Lukens et al., Chemical Science, 2023; and Itoh et al., Journal of Luminescence, 2009).", "r²SCAN+U can choose the wrong magnetic order, or give one to a crystal that really has none."], "caution": "The crystal's structure or ground state is in some doubt; see the notes after the results.", "structure": {"cell": {"a": 4.413, "b": 5.287, "c": 6.166, "beta": 105.45}, "sites": [["Ce", "2e", 0.1626, 0.25, 0.296], ["As", "2e", 0.4224, 0.25, 0.8544], ["O", "2e", 0.8301, 0.25, 0.88], ["O", "4f", 0.3064, 0.0023, 0.657]], "relaxed_in": "r²SCAN+U (U = 1 eV on Ce)", "starting_structure": "a calculated one from the Materials Project"}, "values": {"filled_shells": {"Ce 5d": {"electrons_per_atom": 1.1, "centre_eV": -4.62, "lower_mark_eV": -7.4, "upper_mark_eV": -2.4}, "Ce 4f": {"electrons_per_atom": 1.2, "centre_eV": -0.25, "lower_mark_eV": -3.0, "upper_mark_eV": 0.0}, "As 4s": {"electrons_per_atom": 1.2, "centre_eV": -8.55, "lower_mark_eV": -10.9, "upper_mark_eV": -1.8}, "As 4p": {"electrons_per_atom": 1.7, "centre_eV": -5.35, "lower_mark_eV": -7.2, "upper_mark_eV": -1.8}, "O 2p": {"electrons_per_atom": 4.9, "centre_eV": -4.22, "lower_mark_eV": -7.1, "upper_mark_eV": -2.5}}, "shares_within_0.3_eV_of_the_valence_band_top_percent": {"Ce 4f": 98, "O 2p": 2}, "shares_within_0.3_eV_of_the_conduction_band_bottom_percent": {"Ce 4f": 96, "O 2p": 1, "Ce 5d": 1, "As 4p": 1, "the rest": 1}, "shares_of_the_highest_filled_state_percent": {"Ce 4f": 97, "O 2p": 3}, "shares_of_the_lowest_empty_state_percent": {"Ce 4f": 59, "As 4p": 17, "Ce 5d": 11, "O 2p": 7, "the rest": 6}, "other_spins_edge_below_the_valence_band_top_eV": 1.15, "other_spins_edge_above_the_conduction_band_bottom_eV": 0.23, "top_and_bottom_have_opposite_spins": false}, "ground_state": {"method": "r²SCAN+U", "program": "dft", "energy_above_hull_meV_per_atom": 21, "magnetic_order": "ferromagnetic", "kind_of_order_is_decided_in_this_method": false}, "notes_on_the_results": {"notes": ["The remaining notes are on the crystal's structure and ground state.", "Another structure of this formula, one from the Materials Project in space group P2_1/c, lies 14 meV per atom below the crystal.", "The magnetic order is undecided, since the lowest states are too close to rank with confidence.", "The gap depends on the order: in r²SCAN+U and on the same k-points, another state, with opposed spins and no net moment, has a gap that is 0.06 eV wider.", "The electrons with a U may settle in several states, and this is the lowest that a search found in this cell."]}, "run_times": {"this_property": ["r²SCAN+U single point with density of states (10 atoms, 150 k-points, 1,430-point k-mesh for the density of states, spin-polarised): 40 s on 16 vCPUs (AMD EPYC)."]}}